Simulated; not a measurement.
{"formula": "Nb2PtZn", "space_group": "Pmmm", "property": "orbital make-up of the electronic states", "method": {"name": "r²SCAN, with Löwdin's projections of the states", "program": "our DFT code", "known_error": "In our tests on 61 crystals, our DFT code and VASP agreed within 0.05 eV on a centre and 1 point on a share nine times in ten, but another choice of orbitals often changes a share by 10 to 60% of itself, and typically moves a centre by 0.1 eV, or by 0.3 for an early metal's d and 0.7 for a metal's p."}, "notes": ["Our DFT code projects the states on free atoms' orbitals, made orthogonal by Löwdin's method, and our own script averages over energy, so counts and shares are approximate.", "A shell's centre is the mean energy of the middle 80% of its filled states, over all its element's atoms, and its marks are the means around their 10% and 90% points. Its count includes its share of the bonds, so a formally empty shell has one too.", "In our tests against measurement (in arXiv:1505.05245 and arXiv:2007.11150), r²SCAN put the d states of Zn and Cd 1.6 to 3.2 eV too high.", "Energies are from the Fermi level, and states are counted down to −12 eV, or −17 for Nb 4d and Zn 3d. A shell may have gaps between its marks, so its centre is a mean and needn't be a level. Weight in a distant band can pull a mark far out, and the centre too.", "Densities of states are of both spins, and are converged to about 5%, except beside narrow peaks and in dips. Those at the Fermi level are averaged over about 0.1 eV, so beside a steep edge they take in its tail.", "The rest of the states lies in shells that aren't named, such as most elements' outer s, or in no orbital, as between the atoms. Most metals' empty p shells aren't projected on, so their neighbours' counts and shares take in part of that weight.", "These states are calculated without spin–orbit coupling, which would split Pt 5d."], "structure": {"cell": {"a": 2.796, "b": 4.099, "c": 5.594}, "sites": [["Nb", "2q", 0, 0, 0.2521], ["Pt", "1f", 0.5, 0.5, 0], ["Zn", "1h", 0.5, 0.5, 0.5]], "relaxed_in": "r²SCAN", "starting_structure": "a calculated one from the Alexandria database"}, "values": {"filled_shells": {"Nb 4d": {"electrons_per_atom": 4.5, "centre_eV": -2.33, "lower_mark_eV": -5.6, "upper_mark_eV": -0.5}, "Pt 5d": {"electrons_per_atom": 8.8, "centre_eV": -4.25, "lower_mark_eV": -5.8, "upper_mark_eV": -2.2}, "Zn 3d": {"electrons_per_atom": 9.9, "centre_eV": -7.41, "lower_mark_eV": -7.7, "upper_mark_eV": -6.9}}, "states_at_the_fermi_level_per_eV_per_atom": 0.6, "mean_states_per_eV_per_atom_in_ranges_from_the_fermi_level": {"−1.5 to 0 eV": 0.75, "−0.3 to 0 eV": 0.62, "0 to 0.3 eV": 0.64, "0 to 1.5 eV": 0.59}, "shares_at_the_fermi_level_percent": {"Nb 4d": 70, "Pt 5d": 10, "Zn 3d": 1, "the rest": 19}, "states_at_the_fermi_level_per_eV_per_atom_of_its_element": {"Nb 4d": 0.83, "Pt 5d": 0.25, "Zn 3d": 0.023}}, "ground_state": {"method": "r²SCAN", "program": "our DFT code", "energy_above_hull_meV_per_atom": 77, "magnetic_order": "none"}, "notes_on_the_results": {"notes": ["Within 1.5 eV of the Fermi level the density of states, per eV and atom and averaged over about 0.1 eV, is highest (0.97) at −1.45 eV. Within 1.5 eV of the Fermi level it is lowest (0.25) at +1.25 eV."]}, "run_times": {"this_property": ["Our DFT code, r²SCAN single point with density of states (4 atoms, 819 k-points, 4,416-point k-mesh for the density of states): 27 s on 4 vCPUs (AMD EPYC)."]}}